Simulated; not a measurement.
{"formula": "DyFeB4", "space_group": "Pbam", "property": "Bader charges", "method": {"name": "r²SCAN, with Bader's analysis of the density", "program": "our DFT code", "known_error": "In our tests on ten compounds of lanthanides with 4f in the core, our DFT code's charge on the lanthanide was 0.03 to 0.08 e higher than VASP's, and no other element's differed by more."}, "notes": ["A Bader charge is not an oxidation state: in a salt it's usually smaller, and in an alloy it also counts how the atoms share the space.", "Our own script averages the atoms' charges, and gives any maximum of the density on a bond between two like atoms of a non-metal or metalloid to those atoms.", "Electrons between the atoms, as in an electride, count as an atom's unless the density has a maximum there.", "The remaining notes are on the crystal's structure and ground state.", "Dy is calculated as trivalent, with its 4f electrons held in the core, so their moment and levels are left out. Its PAW file is pslibrary's, regenerated with an added f projector that was set by agreement with VASP.", "r²SCAN can give a metal moments that are too large, or that the real one lacks, and can choose the wrong order."], "caution": "The crystal's structure or ground state is in some doubt; see the notes after the results.", "structure": {"cell": {"a": 5.886, "b": 11.391, "c": 3.413}, "sites": [["Dy", "4g", 0.1267, 0.1499, 0], ["Fe", "4g", 0.1277, 0.4153, 0], ["B", "4h", 0.0229, 0.6908, 0.5], ["B", "4h", 0.1125, 0.5466, 0.5], ["B", "4h", 0.1393, 0.9675, 0.5], ["B", "4h", 0.2189, 0.8164, 0.5]], "relaxed_in": "r²SCAN", "starting_structure": "a calculated one from the Materials Project"}, "values": {"mean_charges_e": {"Dy": 1.68, "Fe": 0.48, "B": -0.54}, "mean_basin_volumes_Å3": {"Dy": 13.2, "Fe": 9.8, "B": 8.6}}, "ground_state": {"method": "r²SCAN", "program": "our DFT code", "energy_above_hull_meV_per_atom": 0, "magnetic_order_without_4f_moments": "antiferromagnetic", "kind_of_order_is_decided_in_this_method": false}, "notes_on_the_results": {"notes": ["The remaining notes are on the crystal's structure and ground state.", "The magnetic order is undecided, since the lowest states are too close to rank with confidence."]}, "run_times": {"this_property": ["Our DFT code, r²SCAN single point with Bader charges (24 atoms, 360 k-points, spin-polarised): 77 s on 16 vCPUs (AMD EPYC)."]}}